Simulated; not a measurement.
{"formula": "Zr4CoNiSb2", "space_group": "Pm", "property": "altermagnetism and spin splitting", "method": {"name": "r²SCAN", "program": "dft", "known_error": "Its classing of a given order agreed with a second analysis for all 137 antiferromagnets in our tests, so it is as sure as the calculated order and structure."}, "notes": ["The values leave out spin–orbit coupling.", "The remaining notes are on the crystal's structure and ground state.", "r²SCAN puts the magnetic metals Cr, Fe and Co too low in energy beside many of their compounds, so one that has been made can seem unstable, most of all where that element is among its competing phases."], "caution": "The crystal's structure or ground state is in some doubt; see the notes after the results.", "structure": {"cell": {"a": 5.624, "b": 3.801, "c": 7.85, "beta": 108.58}, "sites": [["Zr", "1a", 0, 0, 0], ["Zr", "1a", 0.4298, 0, 0.4663], ["Zr", "1b", 0.0702, 0.5, 0.6511], ["Zr", "1b", 0.4999, 0.5, 0.112], ["Co", "1a", 0.3631, 0, 0.8584], ["Ni", "1b", 0.1273, 0.5, 0.2622], ["Sb", "1a", 0.8741, 0, 0.3469], ["Sb", "1b", 0.6251, 0.5, 0.7681]], "relaxed_in": "r²SCAN", "starting_structure": "a calculated one from the Open Quantum Materials Database"}, "values": {"is_altermagnet": false, "largest_spin_moment_within_a_sphere_μB": 1.25}, "ground_state": {"method": "r²SCAN", "program": "dft", "energy_above_hull_meV_per_atom": 70, "magnetic_order": "antiferromagnetic"}, "notes_on_the_results": {"notes": ["In the calculated order, spins are opposed in all of the Co–Co pairs at 3.80 Å. The real crystal's pattern can be another.", "It isn't an altermagnet, since a translation takes one spin's atoms to the other's, which makes the two spins' bands the same at every k-point. None of the orders that were searched is one.", "The remaining notes are on the crystal's structure and ground state.", "Only some starts reach its moments, and DFT often gives such a metal moments that the real one lacks, so this one's may not be real."]}}